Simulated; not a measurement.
{"formula": "AlVW2O8", "space_group": "P2/c", "property": "band gap and magnetic moments under pressure", "method": {"name": "r²SCAN+U (U = 1 eV on V and 3 eV on W), from cells of slightly less and more volume with the shape and atoms relaxed, at 0 K", "program": "dft", "known_error": "In our tests of r²SCAN on nine mostly stiff crystals without moments, the gap's dE/d ln V was on average 1.0 eV from the measured one and its dE/dP 7 meV per GPa, though a soft crystal's error per GPa can be many times that, and those tests say nothing of a magnet's slopes."}, "notes": ["The slopes leave out spin–orbit coupling, which can change them.", "The remaining notes are on the crystal's structure and ground state.", "The gap in r²SCAN+U may be too narrow, but a U on Mo or W can also open a gap in a crystal that is really a metal.", "The magnetic orders were compared without spin–orbit coupling, which is strong on W, and can change which is lowest.", "r²SCAN+U can choose the wrong magnetic order, or give one to a crystal that really has none."], "caution": "Some of these results are doubtful; see the notes after them.", "values": {"gap_slope_with_pressure_meV_per_GPa": null, "gap_slope_with_log_volume_eV": null, "least_direct_gap_slope_with_log_volume_eV": null, "log_moment_slope_with_log_volume": 0.33, "hydrostatic_bulk_modulus_GPa": 230}, "structure": {"cell": {"a": 5.037, "b": 5.452, "c": 10.363, "beta": 118.65}, "sites": [["Al", "2e", 0, 0.1558, 0.25], ["V", "2f", 0.5, 0.8564, 0.25], ["W", "4g", 0.2582, 0.3354, 0.002], ["O", "4g", 0.2007, 0.3754, 0.6066], ["O", "4g", 0.2121, 0.1268, 0.1416], ["O", "4g", 0.2627, 0.12, 0.866], ["O", "4g", 0.297, 0.3752, 0.3792]], "relaxed_in": "r²SCAN+U (U = 1 eV on V and 3 eV on W)", "starting_structure": "a calculated one from the Materials Project"}, "ground_state": {"method": "r²SCAN+U", "program": "dft", "energy_above_hull_meV_per_atom": 38, "band_gap_eV": 1.29, "band_gap_with_spin_orbit_eV": 1.29, "magnetic_order": "antiferromagnetic"}, "notes_on_the_results": {"notes": ["With 2% less and more volume (steps of 0.02 in ln V), and the shape and atoms relaxed, in the same magnetic order, the pressure changes by +4.79 and −4.40 GPa, which is a bulk modulus of 230 GPa. Each 1% of volume changes a by 0.31%, b by 0.33% and c by 0.32%, and the angles too.", "The r²SCAN+U gap changes by −25 meV when squeezed and by +15 meV when stretched. Those make no single slope. The squeezed side alone gives a dE/d ln V of 1.23 eV and the stretched side 0.73, and neither counts as a result.", "The least direct gap changes by −25 meV when squeezed and by +15 meV when stretched. Those make no single slope. The squeezed side alone gives a dE/d ln V of 1.23 eV and the stretched side 0.73, and neither counts as a result.", "The integral of the spin density's size, which is 0.34 μB per atom, changes by −0.66% when squeezed and by +0.64% when stretched, so d ln m/d ln V is 0.33.", "The remaining notes are on the crystal's structure and ground state.", "A U works against bonds between atoms of Mo or W, and favours moments in their place. In this crystal, atoms of Mo or W have moments, and their polyhedra share edges or faces. Not all such neighbours really bond. But if these do, their moments, their couplings and the gap may be false, and a form with shorter bonds may be more stable. An oxide may also seem much more stable than it is: of 36 with such moments, the U lowered the energy above the hull in 28, and by over 100 meV per atom in 11."]}, "run_times": {"this_property": ["r²SCAN+U relaxation in a fixed cell, 7 runs (48 atoms, 84 k-points, spin-polarised): from 51 s (2 steps) to 2.2 min (7 steps) on 16 vCPUs (AMD EPYC), summing to 12 min.", "r²SCAN+U single point with band energies, 3 runs (48 atoms, 84 k-points, bands at 27 k-points, spin-polarised): 41 to 51 s each on 16 vCPUs (AMD EPYC), summing to 2.2 min.", "Together these used 3.7 vCPU-hours."]}}